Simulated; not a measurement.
{"formula": "YbAuAl", "space_group": "Pnma", "property": "relaxed structure and formation energy", "method": {"name": "r²SCAN", "program": "our DFT code", "known_error": "On alloys and other crystals with few anions or none in our tests, it missed measured formation enthalpies by 0.05 eV per atom and volumes by 1.5% on average."}, "notes": ["The values with spin–orbit coupling rest on a further run, with no atom moved. All the others leave it out. In our tests on six compounds, our DFT code and VASP differed by 0.01 eV per atom on average in the coupling's effect on the formation energy.", "The hull is built from a list of measured and predicted phases of these elements, in the same method. Most of those were relaxed by a learned potential and then loosely by DFT, which in a few left the potential's cell as it was.", "In our tests the cohesive energies of 22 transition metals missed by 0.4 eV per atom on average, and a compound carries its elements' errors in proportion.", "The states at the Fermi level are averaged over about 0.1 eV.", "The formation energy is relative to fcc Yb, fcc Au and fcc Al.", "r²SCAN binds trivalent Yb too weakly, by about 0.6 eV for each Yb atom beyond its usual error, and divalent YbCl₂ by 0.4, in our tests against measurement. It also puts Yb's filled 4f levels too high, which narrows the gap of a compound of divalent Yb or closes it."], "caution": "Some of these results are doubtful; see the notes after them.", "values": {"formation_energy_eV_per_atom": -0.815, "energy_above_hull_meV_per_atom": 0, "cohesive_energy_eV_per_atom": 3.83, "band_gap_eV": 0.0, "states_at_fermi_level_per_eV_per_atom": 0.76, "unenhanced_sommerfeld_coefficient_mJ_per_K2_per_mol_of_atoms": 1.78, "density_g_per_cm3": 10.66, "volume_Å3_per_atom": 20.62, "magnetic_order": "none", "formation_energy_with_spin_orbit_eV_per_atom": -0.864, "band_gap_with_spin_orbit_eV": 0.0, "states_at_fermi_level_with_spin_orbit_per_eV_per_atom": 1.66, "dimensions_of_bonding": 3, "is_polar": false, "nearest_neighbours_Å": {"Au–Al": 2.64, "Yb–Au": 3.0}, "neighbours": {"Yb": "5 Au (1 at 3.00, 2 at 3.09 and 2 at 3.17 Å), 6 Al at 3.13 to 3.36 Å and 4 Yb (2 at 3.66 and 2 at 3.72 Å) [1 more Au at 3.63 Å]", "Au": "4 Al (1 at 2.64, 2 at 2.65 and 1 at 2.69 Å) and 5 Yb (1 at 3.00, 2 at 3.09 and 2 at 3.17 Å)", "Al": "4 Au (1 at 2.64, 2 at 2.65 and 1 at 2.69 Å) and 6 Yb at 3.13 to 3.36 Å"}, "shortest_distances_of_other_pairs_Å": {"Al–Al": 3.38}, "lowest_mixture_of_other_formulas": [{"formula": "Yb3Au4Al4", "space_group": "Immm", "share_of_atoms": 0.611, "formation_energy_eV_per_atom": -0.788, "structure_is_by_analogy": true}, {"formula": "YbAu", "space_group": "Pnma", "share_of_atoms": 0.222, "formation_energy_eV_per_atom": -0.946, "structure_is_from": "the Materials Project"}, {"formula": "YbAl2", "space_group": "Fd-3m", "share_of_atoms": 0.167, "formation_energy_eV_per_atom": -0.492, "structure_is_from": "the Materials Project"}], "energy_above_that_mixture_meV_per_atom": -41}, "structure": {"cell": {"a": 7.176, "b": 4.475, "c": 7.706}, "sites": [["Yb", "4c", 0.0145, 0.25, 0.1871], ["Au", "4c", 0.2872, 0.25, 0.892], ["Al", "4c", 0.1598, 0.25, 0.5702]], "relaxed_in": "r²SCAN", "before_relaxation": {"source": "a calculated one from the Materials Project", "space_group": "Pnma", "cell": {"a": 7.174, "b": 4.489, "c": 7.922}, "sites": [["Yb", "4c", 0.0274, 0.25, 0.1756], ["Au", "4c", 0.279, 0.25, 0.8718], ["Al", "4c", 0.1413, 0.25, 0.5588]]}}, "notes_on_the_results": {"notes": ["DFT reaches this structure both by itself and after a learned potential has taken the relaxation's first steps. No distortion of lower symmetry was looked for, except any that an order of spins or orbitals brings, so the crystal may be unstable against one.", "Learned potentials relaxed some other structures of this formula and put them higher, and DFT didn't calculate them, so one may still be lower. The nearest is in space group P-62m, and is estimated to lie about 30 meV per atom higher.", "The relaxed crystal is itself among the listed phases, one from the Materials Project, and the Materials Project or the COD lists a sample in its space group.", "No lower state came from starting with parallel or opposed spins.", "Spin–orbit coupling's change in the states at the Fermi level is so large that it may come from a sharp peak in the density of states, and is then unreliable."]}, "run_times": {"relaxation_and_ground_state": ["Our DFT code, r²SCAN single point, 8 runs (12 atoms): from 27 s (144 k-points, light settings) to 6.2 min (144 k-points, spin-polarised, light settings) on 4 vCPUs (AMD EPYC), summing to 21 min.", "Our DFT code, r²SCAN single point, 4 runs: from 23 s (12 atoms, 360 k-points) to 79 s (24 atoms, 72 k-points, spin-polarised, light settings) on 16 vCPUs (AMD EPYC), summing to 3.8 min.", "Our DFT code, r²SCAN relaxation (12 atoms, 144 k-points, 7 steps): 78 s on 16 vCPUs (AMD EPYC).", "Our DFT code, r²SCAN relaxation (12 atoms, 60 k-points, 6 steps): 92 s on 4 vCPUs (AMD EPYC).", "Our DFT code, r²SCAN single point with band energies (12 atoms, 200 k-points, bands at 176 k-points): 31 s on 16 vCPUs (AMD EPYC).", "Our DFT code, r²SCAN single point with density of states (12 atoms, 108 k-points, 864-point k-mesh for the density of states): 30 s on 16 vCPUs (Intel Xeon).", "Our DFT code, r²SCAN+SOC single point with density of states (12 atoms, 108 k-points, 864-point k-mesh for the density of states): 4.6 min on 16 vCPUs (AMD EPYC).", "Together these used 4.4 vCPU-hours."]}}